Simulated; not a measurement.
{"formula": "Mg5NiAg2", "space_group": "Pbam", "property": "optical response and colour of a metal", "method": {"name": "r²SCAN", "program": "dft", "known_error": "In our tests on 21 metals, its reflectance near 633 nm missed the measured one by 4 percentage points in the median, but by 19 to 28 in copper, TiN and AuAl₂, and in an earlier test by 38 in VN."}, "notes": ["The spectrum is that of independent particles, without local fields or spin–orbit coupling. The free electrons' damping isn't calculated, but taken as 0.1 eV. The transitions between bands are smeared by 0.1 eV, and their lifetimes, which would smooth peaks and dips, are left out.", "A reflectance is a flat surface's at normal incidence, and the colour is that of its mirror reflection in daylight. They and ε are means over polarisations. The film is free-standing and has that mean ε, and the sunlight is AM1.5G. The sphere is far smaller than the wavelength, and a value for a range is a mean over photon energy.", "r²SCAN puts the filled d bands of Ag too high, so any transitions from them begin too low, in a true metal by some tenths of an eV.", "The lowest plasmon is taken as the first energy at which ε₁ rises through zero with an ε₂ under 2, or under 5 if that zero is sharp. The strongest peak of energy loss can lie far higher. Over 8 eV ε₁ often grazes zero, so the plasmon can be many eV wide, and another zero could have counted. Its energy hasn't been tested against measurement."], "structure": {"cell": {"a": 5.718, "b": 11.127, "c": 4.484}, "sites": [["Mg", "2a", 0, 0, 0], ["Mg", "4g", 0.1067, 0.2706, 0], ["Mg", "4h", 0.1654, 0.6053, 0.5], ["Ni", "2c", 0, 0.5, 0], ["Ag", "4h", 0.1623, 0.8678, 0.5]], "relaxed_in": "r²SCAN", "starting_structure": "a calculated one from the Alexandria database"}, "values": {"unscreened_plasma_energy_of_free_electrons_eV": 6.32, "least_unscreened_plasma_energy_over_polarisations_eV": 6.11, "polarisation_of_plasmon_and_onset": "none, as they are those of the mean ε", "lowest_plasmon_eV": 9.86, "interband_onset_eV": null, "reflectance_percent": {"450 nm": 73, "550 nm": 76, "633 nm": 77, "650 nm": 77}, "permittivity_at_633_nm": {"ε1": -21, "ε2": 18}, "interband_ε2": {"0.5 eV": 61, "0.75 eV": 31, "1 eV": 28, "1.25 eV": 31, "1.5 eV": 31, "2 eV": 17, "3 eV": 7.2, "5 eV": 2.0}, "plasmonic_quality_−ε1/ε2_at_633_nm": 1.1, "colour_CIELAB": {"L*": 90, "a*": 0, "b*": 2, "C*": 2}, "sunlight_absorbed_by_an_opaque_piece_percent": 23, "daylight_through_a_10_nm_film_percent": 24, "width_of_hyperbolic_range_eV": 0.0, "absorption_of_a_small_sphere_in_water_um2_per_um3": {"400 to 700 nm": 13, "700 to 1350 nm": 3.3}, "mean_interband_ε2_from_800_to_2500_nm": 32}, "ground_state": {"method": "r²SCAN", "program": "dft", "energy_above_hull_meV_per_atom": 50, "magnetic_order": "none"}, "notes_on_the_results": {"notes": ["The free electrons' plasma energy is 6.32 eV (6.1 along a, 6.4 along b and 6.4 along c). With the transitions between bands, the lowest plasmon lies at 9.86 eV, where the mean ε₁ rises through zero and ε₂, with the free electrons' part, is 0.88.", "The mean ε₂ of the transitions between bands is already over 1 at 0.3 eV, the lowest energy that is looked at, so no onset is given. A clear window, in which it stays under 1 just above the plasmon, is looked for only where the plasmon lies under 5 eV.", "At 633 nm, depending on the polarisation, it reflects 79% along a, 77% along b and 75% along c, a contrast of 5 points by the unrounded values.", "The absorption of a small sphere of it in water has no strong, clear peak between 0.5 and 5 eV, but rises to 258 μm² per μm³ by 5 eV. The sphere's plasmon needs ε₁ near −3.5 and a small ε₂."]}, "run_times": {"this_property": ["r²SCAN single point with independent-particle optics (16 atoms, 210 k-points, 105-point k-mesh for the optics, 204 bands, k·p interpolation between the k-points): 4.0 min on 4 vCPUs (Intel Xeon)."]}}